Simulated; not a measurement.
{"formula": "YbRu2O6", "space_group": "P-31m", "property": "a calculation that gave no result", "of": {"calculation": "magnetocrystalline anisotropy", "settings": {"functional": "r2SCAN", "self-consistent": true}}, "method": {"name": "magnetocrystalline anisotropy, for the crystal as relaxed in r²SCAN", "program": "dft"}, "notes": ["The remaining notes are on the crystal's structure and ground state.", "r²SCAN binds trivalent Yb too weakly, by about 0.6 eV for each Yb atom beyond its usual error, and divalent YbCl₂ by 0.4, in our tests against measurement. It also puts Yb's filled 4f levels too high, which narrows the gap of a compound of divalent Yb or closes it.", "Beside the open 4f shell of trivalent Ce, Eu or Yb, the gap in r²SCAN usually opens at the 4f levels, and was 4 to 8 times too narrow in our tests on five oxides.", "The magnetic orders were compared without spin–orbit coupling, which is strong on Ru, and can change which is lowest.", "r²SCAN can choose the wrong magnetic order, or give one to a crystal that really has none."], "caution": "The crystal's structure or ground state is in some doubt; see the notes after the results.", "structure": {"cell": {"a": 5.081, "c": 4.868}, "sites": [["Yb", "1a", 0, 0, 0], ["Ru", "2d", "1/3", "2/3", 0.5], ["O", "6k", 0.3546, 0, 0.2777]], "relaxed_in": "r²SCAN", "starting_structure": "a guess, made by putting other elements into another crystal's structure, and relaxing or resizing it with learned potentials"}, "ground_state": {"method": "r²SCAN", "program": "dft", "energy_above_hull_meV_per_atom": 9, "magnetic_order": "antiferromagnetic", "kind_of_order_is_decided_in_this_method": false}, "notes_on_the_results": {"notes": ["The anisotropy is not settled, since a run didn't end in the time that it was given.", "The remaining notes are on the crystal's structure and ground state.", "The magnetic order is undecided, since the states that were compared may fill their orbitals differently.", "An earlier run with moments ended about 51 meV per atom below the ground state that is given, in a state of the electrons that the final runs didn't find again. So the crystal's energy is probably too high by about that, and the differences between its magnetic orders are in doubt.", "In its magnetic order, a distortion strains the crystal by up to 1.3% and shifts atoms by up to 0.07 Å, which is averaged out in the structure that is given."]}, "run_times": {"this_calculation": ["r²SCAN single point with force-theorem magnetic anisotropy, 2 runs (18 atoms, 90 k-points, spin-polarised): 97 s and 5.7 min (720-point k-mesh for the non-self-consistent bands) on 16 vCPUs.", "pymatgen, Ewald sums of magnetic dipoles: 1 s on 4 vCPUs (AMD EPYC).", "r²SCAN+SOC single point, with its SCF unconverged, 4 runs (18 atoms, 720 k-points): 2.6 to 3.9 h each on 16 vCPUs, summing to 12 h.", "r²SCAN+SOC single point, 2 runs (18 atoms, 720 k-points): 2.8 to 3.2 h each on 16 vCPUs (Intel Xeon).", "r²SCAN+SOC single point, unfinished (18 atoms, 720 k-points): 5.0 h on 16 vCPUs (Intel Xeon).", "Together these used 374 vCPU-hours."]}}